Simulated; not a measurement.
{"formula": "LiCu2O2", "space_group": "Pnma", "property": "effective masses", "method": {"name": "r²SCAN without spin–orbit coupling or phonons, as the bare bands' conductivity masses, averaged over each edge's carriers at 300 K", "program": "The DFT code and BoltzTraP2 26.3.1", "known_error": "We have no test on magnets or on bands as narrow as its electrons', whose masses depend strongly on the functional, and whose real carriers often hop as small polarons."}, "notes": ["A carrier's mass is the harmonic mean over directions.", "The distance to the next band is the least at one k-point, among the states within 0.1 eV of the edge.", "The moments are held in their order, which a real crystal may have lost at 300 K. Another order, even of nearly the same energy, can halve or double a heavy mass.", "Values are capped at 50 mₑ. A heavier mass is only rough, and the interpolation's noise can make it far too light.", "The remaining notes are on the crystal's structure and ground state.", "r²SCAN can choose the wrong magnetic order, or give one to a crystal that really has none."], "caution": "Some of these results are doubtful; see the notes after them.", "structure": {"cell": {"a": 5.672, "b": 2.845, "c": 12.394}, "sites": [["Li", "4c", 0.1303, 0.25, 0.0721], ["Cu", "4c", 0.123, 0.25, 0.4018], ["Cu", "4c", 0.1226, 0.25, 0.7564], ["O", "4c", 0.1153, 0.25, 0.6074], ["O", "4c", 0.1354, 0.25, 0.9066]], "relaxed_in": "r²SCAN", "starting_structure": "a calculated one from the Materials Project"}, "values": {"electron_mass_mₑ": 3.7, "electron_masses_by_direction_mₑ": {"along b": 1.3, "along a": "over 50", "along c": "over 50"}, "electron_density_of_states_mass_mₑ": 12, "effective_density_of_conduction_states_at_300_K_per_cm3": 1e+21, "distance_to_the_next_conduction_band_of_its_spin_eV": 0.0, "hole_mass_mₑ": 2.7, "hole_masses_by_direction_mₑ": {"along b": 1.8, "along a": 1.9, "along c": 16}, "hole_density_of_states_mass_mₑ": 4.2, "effective_density_of_valence_states_at_300_K_per_cm3": 2.1e+20, "distance_to_the_next_valence_band_of_its_spin_eV": 0.0}, "ground_state": {"method": "r²SCAN", "program": "dft", "energy_above_hull_meV_per_atom": 0, "magnetic_order": "antiferromagnetic"}, "notes_on_the_results": {"notes": ["Electrons: 1.27 mₑ along b, 80 along a and 82 along c, with a harmonic mean of 3.71. Their density-of-states mass, with all bands and valleys, is 11.8 mₑ. At the edge's own wavevector, the next band of its spin lies 0.02 eV higher. Among the states within 0.1 eV of the edge, that vertical distance falls to zero.", "Two bands of one spin meet at the valence top.", "The gap of these bands, 0.74 eV, is well under HSE06's, 2.37, but HSE06 can overstate the gaps of such compounds, so either may be the nearer.", "The magnetic cell is twice as large as the crystal's primitive cell. That folds the bands, so the next band can be the same one, brought from another wavevector.", "The remaining notes are on the crystal's structure and ground state.", "Without a U, the gap in r²SCAN of a compound with moments on an open d shell can be several times too narrow."]}, "run_times": {"this_property": ["r²SCAN single point with band energies, 10 runs (40 atoms, 112 k-points, spin-polarised): from 32 s (bands at 1 k-point) to 2.2 min (bands at 127 k-points) on 16 vCPUs, summing to 17 min.", "BoltzTraP2, band interpolation and Boltzmann transport (40 atoms, 24 bands, 513 irreducible k-points): 8 s on 4 vCPUs (AMD EPYC).", "Together these used 4.6 vCPU-hours."]}}